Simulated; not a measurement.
{"formula": "Ni6Zn5Al", "space_group": "P2/m", "property": "orbital make-up of the electronic states", "method": {"name": "r²SCAN, with Löwdin's projections of the states", "program": "our DFT code", "known_error": "In our tests on 61 crystals, our DFT code and VASP agreed within 0.05 eV on a centre and 1 point on a share nine times in ten, but another choice of orbitals often changes a share by 10 to 60% of itself, and typically moves a centre by 0.1 eV, or by 0.3 for an early metal's d and 0.7 for a metal's p."}, "notes": ["Our DFT code projects the states on free atoms' orbitals, made orthogonal by Löwdin's method, and our own script averages over energy, so counts and shares are approximate.", "A shell's centre is the mean energy of the middle 80% of its filled states, over all its element's atoms, and its marks are the means around their 10% and 90% points. Its count includes its share of the bonds, so a formally empty shell has one too.", "In our tests against measurement (in arXiv:1505.05245 and arXiv:2007.11150), r²SCAN put the d states of Zn and Cd 1.6 to 3.2 eV too high.", "Energies are from the Fermi level, and states are counted down to −12 eV, or −17 for Zn 3d and Al 3p. A shell may have gaps between its marks, so its centre is a mean and needn't be a level. Weight in a distant band can pull a mark far out, and the centre too.", "Densities of states are of both spins, and are converged to about 5%, except beside narrow peaks and in dips. Those at the Fermi level are averaged over about 0.1 eV, so beside a steep edge they take in its tail.", "The rest of the states lies in shells that aren't named, such as most elements' outer s, or in no orbital, as between the atoms. Most metals' empty p shells aren't projected on, so their neighbours' counts and shares take in part of that weight."], "values": {"filled_shells": {"Ni 3d": {"electrons_per_atom": 9.0, "centre_eV": -1.94, "lower_mark_eV": -3.5, "upper_mark_eV": -1.0}, "Zn 3d": {"electrons_per_atom": 10.0, "centre_eV": -7.53, "lower_mark_eV": -8.0, "upper_mark_eV": -6.8}, "Al 3p": {"electrons_per_atom": 2.9, "centre_eV": -4.38, "lower_mark_eV": -8.1, "upper_mark_eV": -1.3}}, "states_at_the_fermi_level_per_eV_per_atom": 0.29, "mean_states_per_eV_per_atom_in_ranges_from_the_fermi_level": {"−1.5 to 0 eV": 1.24, "−0.3 to 0 eV": 0.29, "0 to 0.3 eV": 0.35, "0 to 1.5 eV": 0.34}, "shares_at_the_fermi_level_percent": {"Ni 3d": 56, "Al 3p": 9, "Zn 3d": 1, "the rest": 34}, "states_at_the_fermi_level_per_eV_per_atom_of_its_element": {"Ni 3d": 0.32, "Zn 3d": 0.01, "Al 3p": 0.31}}, "structure": {"cell": {"a": 4.191, "b": 5.367, "c": 6.258, "beta": 98.76}, "sites": [["Ni", "2i", 0, 0.2524, 0], ["Ni", "4o", 0.3401, 0.2507, 0.6692], ["Zn", "1d", 0.5, 0, 0], ["Zn", "2m", 0.1617, 0, 0.3337], ["Zn", "2n", 0.1617, 0.5, 0.3358], ["Al", "1e", 0.5, 0.5, 0]], "relaxed_in": "r²SCAN", "starting_structure": "a calculated one from the Alexandria database"}, "ground_state": {"method": "r²SCAN", "program": "our DFT code", "energy_above_hull_meV_per_atom": 0, "magnetic_order": "none"}, "notes_on_the_results": {"notes": ["Within 1.5 eV of the Fermi level the density of states, per eV and atom and averaged over about 0.1 eV, is highest (3.29) at −1.30 eV. It stays above half of that from −1.68 to −1.07 eV, which reaches beyond those 1.5 eV. Within 1.5 eV of the Fermi level it is lowest (0.25) at the upper end of that range."]}, "run_times": {"this_property": ["Our DFT code, r²SCAN single point with density of states (12 atoms, 378 k-points, 2,112-point k-mesh for the density of states): 44 s on 16 vCPUs (AMD EPYC)."]}}